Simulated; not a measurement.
{"molecule": "TiBr3", "what": "The cross section and rate for the ionisation of titanium tribromide by electrons, with its polarisability, in the gas", "formula": "Br3Ti", "about": "Each species is calculated as one molecule in vacuum, in its lowest form found. Molecules are chosen to fill series, and some have never been made.", "series": ["The ions of MBr3, in the gas", "The ions of TiBr2X, in the gas", "The ions of TiX3, in the gas", "The ions of TiCl₃₋ₙBrₙ, in the gas", "The ions of TiBrₙ, in the gas"], "method": {"structure": "The lowest form found of the neutral, a doublet, from starts that the learned potential OrbMol-v2 proposed. It was relaxed in ωB97X-D3(BJ), in PySCF.", "cross_section": "The binary-encounter-Bethe (BEB) model of Kim and Rudd (Phys. Rev. A 50, 3954), a formula with no fitted constant, on the binding and kinetic energies of Hartree–Fock orbitals from PySCF 2.15.1. Those are in def2-TZVP. The level with the largest share (51%) of the orbital that ωB97X-D3(BJ)'s ion lacks is moved to ωB97M-V's vertical ionisation energy, as is any that lies above that, and the others keep Hartree–Fock's energies, which are often too deep. The rates depend strongly on those levels, so they're rougher than the peak. It's the total over all the ions that a collision gives, but leaves out excitation followed by autoionisation. Orbitals of like energies are listed together. Atoms beyond Ne have that basis uncontracted, and SBKJC core potentials, after Huo and Kim (Chem. Phys. Lett. 319, 576). Ionisation from those cores is left out.", "on_G₀W₀'s_levels": "The same sum, on ωB97X-D3(BJ)'s orbitals in that basis, with their binding energies from PySCF's G₀W₀ (density-fitted, by analytic continuation), and with no level moved. Each estimates a band of the photoelectron spectrum, without spin–orbit coupling, though beyond about 20 eV a real band often breaks up into satellites. Levels that DFT puts deeper than 40 eV only keep DFT's energies, and are marked so. A level's make-up is Löwdin's, in the free atoms' orbitals. Each spin has levels of its own, which only roughly stand for the ion's multiplets.", "dipole_and_polarisability": "ωB97M-V without its VV10 term, in PySCF, with all electrons in x2c-TZVPPall and diffuse functions. The polarisability is the electronic part alone, from the dipole in small static fields."}, "checks_against_measurements": ["On 1 measured peak cross section of a transition metal's compound, BEB on Hartree–Fock's levels is off by 0.30 Å² (2.0%), but that is too few to judge. BEB on G₀W₀'s levels is off by 9.7%.", "The rates, and the cross sections away from the peak, aren't checked.", "On 23 measured first photoelectron bands of transition metals' compounds (mostly closed shells), G₀W₀ is off by a mean of 0.25 eV (2.6%) and at most 0.7 eV, which passes the limit of 5% that was set beforehand. Their deeper levels aren't checked.", "On 16 measured polarisabilities (of hydrides, halides, three metallocenes and OsO4), ωB97M-V is off by a mean of 0.31 Å³ (3.6%), which passes the limit of 6% that was set beforehand, as do its trends. It had no case like this one, so this counts as unchecked."], "doubts": ["Some of these results are doubtful; see the notes after them."], "vertical_ionisation_energy_eV": {"ωB97M-V": 9.18, "PBE0-D3(BJ)": 8.89, "r²SCAN-D4": 8.53, "B2GP-PLYP-D3(BJ)": 8.45, "CCSD(T)": 8.67}, "Hartree–Fock_orbitals_[binding_eV,kinetic_eV,electrons]": [[11.4, 18.5, 2], [12.1, 18.3, 5], [12.2, 17.3, 3], [12.4, 17.5, 2], [13.0, 42.1, 1, "moved to the ionisation energy"], [13.1, 25.6, 4], [13.9, 19.5, 1], [15.7, 84.6, 1], [28.1, 14.3, 6], [50.9, 66.4, 1], [52.4, 65.6, 2], [54.3, 66.1, 3], [82.4, 37.3, 1], [84.4, 37.3, 1]], "BEB_cross_section_Å²": {"10 eV": 0.0551, "12 eV": 0.274, "15 eV": 2.72, "20 eV": 6.68, "30 eV": 11.2, "50 eV": 14.2, "70 eV": 14.5, "100 eV": 13.7, "200 eV": 10.5, "500 eV": 5.97, "1000 eV": 3.58}, "its_peak": {"eV": 64, "Å²": 14.6}, "BEB_rate_coefficient_for_Maxwellian_electrons_m³_per_s": {"kT = 2 eV": {"value": 3.7e-16, "with_the_methods'_highest_and_lowest_ionisation_energies": [3.7e-16, 4.2e-16]}, "kT = 3 eV": {"value": 3.3e-15, "with_the_methods'_highest_and_lowest_ionisation_energies": [3.3e-15, 3.6e-15]}, "kT = 5 eV": {"value": 2.3e-14, "with_the_methods'_highest_and_lowest_ionisation_energies": [2.3e-14, 2.3e-14]}, "kT = 10 eV": {"value": 1.1e-13, "with_the_methods'_highest_and_lowest_ionisation_energies": [1.1e-13, 1.2e-13]}}, "on_G₀W₀'s_levels": {"G₀W₀_levels_[binding_eV,kinetic_eV,electrons,make-up]": [[9.5, 87.7, 1, "72% Ti 3d"], [10.8, 18.8, 2, "100% Br 4p"], [11.5, 20.6, 4, "88% Br 4p"], [11.6, 17.8, 6, "96% Br 4p"], [12.3, 29.7, 4, "78% Br 4p"], [12.9, 20.5, 1, "83% Br 4p"], [13.0, 32.7, 1, "72% Br 4p"], [24.1, 14.6, 6, "92% Br 4s"], [44.8, 65.7, 1, "100% Ti 3p", "DFT's"], [46.2, 65.1, 5, "99% Ti 3p", "DFT's"], [71.3, 36.9, 2, "99% Ti 3s", "DFT's"]], "BEB_cross_section_Å²": {"10 eV": 0.0163, "12 eV": 0.531, "15 eV": 3.53, "20 eV": 7.71, "30 eV": 12.6, "50 eV": 15.7, "70 eV": 16.0, "100 eV": 15.1, "200 eV": 11.4, "500 eV": 6.51, "1000 eV": 3.9}, "its_peak": {"eV": 63, "Å²": 16.1}, "BEB_rate_coefficient_for_Maxwellian_electrons_m³_per_s": {"kT = 2 eV": 4.7e-16, "kT = 3 eV": 4.1e-15, "kT = 5 eV": 2.7e-14, "kT = 10 eV": 1.3e-13}, "agreement": "Its first level, at 9.53 eV, is 4% above ωB97M-V's vertical ionisation energy without its spin–orbit shift. Its peak is 10% above that on Hartree–Fock's levels, and its rate at kT = 3 eV is 23% above theirs."}, "in_ωB97M-V": {"dipole_moment_D": 0.0, "mean_polarisability_Å³": 15.0}, "atoms_in_ωB97X-D3(BJ)_Å": "Ti 0.000 0.000 0.000; Br 1.120 -1.367 -1.522; Br 0.031 2.317 -0.271; Br -1.151 -0.950 1.792", "notes_on_the_results": {"doubts": ["ωB97M-V is 0.51 eV from CCSD(T) for the vertical ionisation energy, so the main value is unsure.", "CCSD(T) is unsure, since its triples move it by 0.92 eV for the vertical ionisation energy."]}, "run_times": ["ωB97X-D3(BJ) relaxations of a neutral species, with its vibrations, and its single points in four functionals and with spin–orbit coupling, and its ions at that structure, its Hartree–Fock orbitals and its dipole in small fields, in PySCF (4 atoms): 1,322 s on 4 vCPUs (AMD EPYC).", "ωB97X-D3(BJ) single points of a neutral and its cation, with the neutral's Hartree–Fock orbitals and G0W0 levels, in PySCF (4 atoms): 236 s on 4 vCPUs (Intel Xeon)."]}